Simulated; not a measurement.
{"formula": "La2Au5Al8Si2", "space_group": "Cmmm", "property": "optical response and colour of a metal", "method": {"name": "r²SCAN", "program": "dft", "known_error": "In our tests on 21 metals, its reflectance near 633 nm missed the measured one by 4 percentage points in the median, but by 19 to 28 in copper, TiN and AuAl₂, and in an earlier test by 38 in VN."}, "notes": ["The spectrum is that of independent particles, without local fields or spin–orbit coupling. The free electrons' damping isn't calculated, but taken as 0.1 eV. The transitions between bands are smeared by 0.1 eV, and their lifetimes, which would smooth peaks and dips, are left out.", "A reflectance is a flat surface's at normal incidence, and the colour is that of its mirror reflection in daylight. They and ε are means over polarisations. The film is free-standing and has that mean ε, and the sunlight is AM1.5G. The sphere is far smaller than the wavelength, and a value for a range is a mean over photon energy. The dip is the lowest clear local minimum from 390 to 750 nm, and its place is only rough.", "r²SCAN puts the filled d bands of Au too high, so any transitions from them begin too low, in a true metal by some tenths of an eV. r²SCAN misplaces the f levels of La, so the transitions from or to them are unreliable.", "The lowest plasmon is taken as the first energy at which ε₁ rises through zero with an ε₂ under 2, or under 5 if that zero is sharp. The strongest peak of energy loss can lie far higher. Over 8 eV ε₁ often grazes zero, so the plasmon can be many eV wide, and another zero could have counted. Its energy hasn't been tested against measurement."], "values": {"unscreened_plasma_energy_of_free_electrons_eV": 4.6, "least_unscreened_plasma_energy_over_polarisations_eV": 2.91, "polarisation_of_plasmon_and_onset": "along c", "lowest_plasmon_eV": 14.59, "interband_onset_eV": null, "reflectance_percent": {"450 nm": 42, "550 nm": 41, "633 nm": 49, "650 nm": 52}, "permittivity_at_633_nm": {"ε1": -2.9, "ε2": 9.4}, "dip_in_reflectance": {"wavelength_nm": 500, "reflectance_percent": 39}, "interband_ε2": {"0.5 eV": 73, "0.75 eV": 53, "1 eV": 37, "1.25 eV": 24, "1.5 eV": 13, "2 eV": 9.1, "3 eV": 13, "5 eV": 7.1}, "plasmonic_quality_−ε1/ε2_at_633_nm": 0.31, "colour_CIELAB": {"L*": 71, "a*": 6, "b*": 0, "C*": 6}, "sunlight_absorbed_by_an_opaque_piece_percent": 39, "daylight_through_a_10_nm_film_percent": 41, "width_of_hyperbolic_range_eV": 0.0, "absorption_of_a_small_sphere_in_water_um2_per_um3": {"400 to 700 nm": 19, "700 to 1350 nm": 6.1}, "mean_interband_ε2_from_800_to_2500_nm": 37}, "structure": {"cell": {"a": 4.279, "b": 35.944, "c": 4.311}, "sites": [["La", "4i", 0, 0.2004, 0], ["Au", "2c", 0.5, 0, 0.5], ["Au", "4i", 0, 0.0824, 0], ["Au", "4j", 0, 0.3357, 0.5], ["Al", "4i", 0, 0.3763, 0], ["Al", "4i", 0, 0.4587, 0], ["Al", "4j", 0, 0.0418, 0.5], ["Al", "4j", 0, 0.1236, 0.5], ["Si", "4j", 0, 0.2665, 0.5]], "relaxed_in": "r²SCAN", "starting_structure": "a guess, made by putting other elements into another crystal's structure, and relaxing or resizing it with learned potentials"}, "ground_state": {"method": "r²SCAN", "program": "dft", "energy_above_hull_meV_per_atom": 1, "magnetic_order": "none"}, "notes_on_the_results": {"notes": ["The free electrons' plasma energy is 4.60 eV (5.2 along a, 2.9 along b and 5.3 along c). The plasmon is given for light polarised along c, where the crystal conducts best. That polarisation's ε₁ first rises through zero at 2.01 eV, but with an ε₂ of 9.3 that is too damped to count as a plasmon. The lowest zero that is sharp, or has little loss, is the plasmon at 14.59 eV.", "Up to 8 eV, the mean ε₂ of the transitions between bands has a local peak of 16 at 3.5 eV. For light polarised along c, the ε₂ of the transitions between bands is already over 1 at 0.3 eV, the lowest energy that is looked at, so no onset is given. A clear window, in which it stays under 1 just above the plasmon, is looked for only where the plasmon lies under 5 eV.", "At 633 nm, by axis, ε is −4.6 + 9.5i along a, −3.2 + 9.6i along b and −0.80 + 9.2i along c. Depending on the polarisation, it reflects 54% along a, 50% along b and 43% along c, a contrast of 11 points.", "Between 0.5 and 5 eV, a small sphere of it in water absorbs with its most prominent peak at 2.01 eV, where its cross-section for each volume is 22 μm² per μm³ and ε is −2.1 + 9.2i for the polarisation that absorbs most. By 5 eV that cross-section has risen further, to 75. The sphere's plasmon needs ε₁ near −3.5 and a small ε₂.", "From 3.46 eV to 3.88 eV, ε₁ is negative for one polarisation and positive for another, and that is the widest of several such stretches. But to count as hyperbolic it has to be larger in size than ε₂ in both, and no such range is 0.05 eV wide. Within that stretch it comes nearest at 3.55 eV, where ε is −2.6 + 16i along a, 2.8 + 16i along b and −1.9 + 16i along c."]}, "run_times": {"this_property": ["r²SCAN single point with independent-particle optics (17 atoms, 200 k-points, 197 bands, k·p interpolation between the k-points): 77 s on 16 vCPUs (AMD EPYC)."]}}